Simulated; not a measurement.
{"formula": "RbCr(CO3)2", "space_group": "R-3", "property": "band gap", "method": {"name": "HSE06, without phonons or spin–orbit coupling", "program": "dft", "known_error": "In our tests on 44 magnetic insulators of 3d metals, HSE06 missed the measured gap, mostly an edge of absorption, by 0.7 eV on average, and was usually too wide."}, "notes": ["The least direct gap is taken within one spin.", "HSE06's band edges were sought on its k-mesh, at points where the ground state's bands lie at or near their edges, and where its own levels pointed to a narrower gap. So a place that symmetry doesn't fix is usually taken from those bands, and is only rough.", "Excitations within a partly filled d shell can absorb light far below this gap.", "Coordinates of k are in the reciprocal axes of the conventional cell.", "The remaining notes are on the crystal's structure and ground state.", "r²SCAN+U can choose the wrong magnetic order, or give one to a crystal that really has none."], "caution": "The crystal's structure or ground state is in some doubt; see the notes after the results.", "structure": {"cell": {"a": 4.795, "c": 19.295}, "sites": [["Rb", "3a", 0, 0, 0], ["Cr", "3b", 0, 0, 0.5], ["C", "6c", 0, 0, 0.2233], ["O", "18f", 0.0441, 0.4276, 0.8922]], "relaxed_in": "r²SCAN+U (U = 1 eV on Cr)", "starting_structure": "a calculated one from the Alexandria database"}, "values": {"band_gap_eV": 4.69, "gap_type": "indirect", "valence_top_at": "near k = (0.5, −0.23, 1.13)", "conduction_bottom_at": "zone-boundary point k = (0, 0.5, 1)", "least_direct_gap_eV": 4.77, "least_direct_gap_at": "zone-boundary point k = (0.5, 0, 0.5)", "sizes_of_the_largest_moments_within_atomic_spheres_μB": {"Cr": 2.48}}, "ground_state": {"method": "r²SCAN+U", "program": "dft", "energy_above_hull_meV_per_atom": 0, "band_gap_eV": 3.23, "magnetic_order": "ferromagnetic", "kind_of_order_is_decided_in_this_method": false}, "notes_on_the_results": {"notes": ["Both edges belong to the majority spin.", "The remaining notes are on the crystal's structure and ground state.", "The magnetic order is undecided, since the lowest states are too close to rank with confidence."]}, "run_times": {"this_property": ["HSE06 single point with band energies (10 atoms, 49 k-points, bands at 4 k-points, spin-polarised): 26 s on 16 vCPUs (Intel Xeon)."]}}